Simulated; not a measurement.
{"formula": "YFe3Ga2", "space_group": "P6/mmm", "property": "magnetic ground state among collinear orders", "method": {"name": "r²SCAN", "program": "dft", "known_error": "On metals of V to Ni other than oxides and halides in our tests, it told rightly whether a magnet has a net moment or is an antiferromagnet in 82 of 96, made strong magnets' net moments 14% too large on average, and gave moments to 13 of 22 that have no magnetic order. Its competing phases and elements may have used any of our builds. Put on one zero, their energies agreed within 0.13 meV per atom in nine of ten, but about one magnetic run in fifty ended in another state."}, "notes": ["The moments are spins alone, and a site's is that within a sphere whose radius is about 0.4 of its atom's shortest bond.", "Moments that are too large can reverse the polarisation's sign, as they do in iron.", "r²SCAN puts the magnetic metals Cr, Fe and Co too low in energy beside many of their compounds, so one that has been made can seem unstable, most of all where that element is among its competing phases.", "In our tests r²SCAN made most magnetic metals' net moments too large, a few by over half. A weak moment can be several times too large, and even a large one may not be real."], "caution": "Some of these results are doubtful; see the notes after them.", "structure": {"cell": {"a": 5.155, "c": 4.043}, "sites": [["Y", "1a", 0, 0, 0], ["Fe", "3g", 0.5, 0, 0.5], ["Ga", "2c", "1/3", "2/3", 0]], "relaxed_in": "r²SCAN", "starting_structure": "a calculated one from the Alexandria database"}, "values": {"magnetic_order": "ferromagnetic", "kind_of_order_is_decided_in_this_method": true, "net_moment_μB_per_formula_unit": 5.72, "magnetisation_T": 0.72, "site_moments_μB": {"Y": -0.38, "Fe": 2.48, "Ga": -0.12}, "spin_polarisation_at_fermi_level_percent": -48, "list_of_orders": [{"order": "parallel spins", "energy_meV_per_magnetic_atom": 0}, {"order": "spins opposed in none of the Fe–Fe pairs at 2.58 Å and half at 4.04 Å", "energy_meV_per_magnetic_atom": 8.6}, {"order": "spins opposed in none of the Fe–Fe pairs at 2.58 Å and all at 4.04 Å", "energy_meV_per_magnetic_atom": 17.9}, {"order": "spins opposed in 1/3 of the Fe–Fe pairs at 2.58 Å and all at 4.04 Å", "energy_meV_per_magnetic_atom": 118}]}, "ground_state": {"method": "r²SCAN", "program": "dft", "energy_above_hull_meV_per_atom": 136}, "notes_on_the_results": {"notes": ["By their coarse meshes of k-points, the list's energies can be several meV off.", "The polarisation is averaged over about 0.1 eV, and is negative since it favours the minority spin.", "The opposed moments on Y are too small to count in the order's name, and over 0.5 μB they would make it ferrimagnetic.", "This is the lowest state found from 11 collinear starts. The list's distances and energies, per Fe, are from rougher runs with fewer k-points, on the structure relaxed from parallel spins. With the two compared states relaxed and with the full k-points, the best other state of short period (spins opposed in none of the pairs at 2.58 Å and all at 4.04 Å) lies 14.9 meV per Fe higher. An order that turns over less often, as with two layers up and two down, or unevenly, as with one spin in four, lies closer to parallel spins, at +7.6 meV per Fe with the full k-points, but isn't counted as the best other state. The list leaves out further states, from +148 up."]}}